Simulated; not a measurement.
{"material": "amorphous Ta₀.₇Ho₀.₃O₂.₂ on Ge", "family": "amorphous insulators on silicon, germanium and other cubic channels", "design": {"channel": "Ge", "host": "Ta", "guest": "Ho", "share": 0.3, "nitrogen": 0}, "what": "one cell of amorphous Ta₀.₇Ho₀.₃O₂.₂", "formula": "Ho9Ta21O66", "method": "Quenched from the melt with the learned potential PET-MAD, which also gave the vibrations, and relaxed with its cell in r²SCAN (our DFT code). The gap with vibrations is from one snapshot, so its difference from the gap at rest is noisy. A gap is at Γ. It passes over one filled level for every 20 anions, and up to as many empty ones that are spread over fewer than ten atoms. The optical permittivity is from r²SCAN in VASP.", "check_against_measurements": {"summary": "This method failed its check, against internal photoemission from one group on 12 channels and photoemission from seven groups on silicon. Between channels, a change in the insulator's conduction edge over the channel's valence edge was 0.68 eV off (root mean square), where 0.5 was allowed and predicting no change gives 0.70. A change of insulator was 0.69 eV off for electrons, against 0.64, and 0.87 for holes, against 0.92. Without silica, both were about twice as far off as predicting no change. Against internal photoemission, the conduction edges of insulators other than silica lay 0.5 eV too low on silicon, on average, and 0.5 eV too high on germanium. Barriers for holes were 0.7 eV too high on average, and Al₂O₃'s and HfO₂'s on silicon 0.9 to 2.3 eV too high. Nine of the alloy channels weren't compared, SiGe among them. The channel's gap, which the barrier for electrons subtracts, is unchecked, as are the density, the permittivity and the bonds.", "properties": {}}, "known_limit": "Where our DFT code holds a lanthanide's 4f shell in the core, it uses pslibrary's PAW files with an added f projector. That projector was set by agreement with VASP, so a repeat in VASP isn't wholly independent.", "caveats": ["The learned potential treated Ho as Y. DFT has Ho with its 4f shell in the core, so the edges leave out any 4f levels.", "By our own rule, a cell is partly crystallised if its cations' strongest Bragg peak is over half a perfect crystal's. Glassy ones have 0.15 to 0.4 of it, and some lie between.", "The hybrid's gaps of these glasses can miss those of real films by about 2 eV either way. Silica's is 9.9 eV against a measured 8.9 (Afanas'ev and Stesmans, 2000)."], "quench_ps": 14.1, "partly_crystallised": false, "density_g_cm3": 8.05, "optical_permittivity_zz": 4.154, "gap_ev": {"r2scan": 3.843, "hse06": 4.925, "dielectric_dependent_pbe0": 5.609, "dielectric_dependent_pbe0_with_vibrations": 5.564}, "cations": {"Ho": {"anions_around": 7.222, "median_bond_angstrom": 2.288}, "Ta": {"anions_around": 5.81, "median_bond_angstrom": 1.97}}, "largest_force_left_ev_angstrom": 0.057, "structure_from_learned_potential": {"lattice_angstrom": [[10.965, 0.0, 0.0], [0.0, 10.965, 0.0], [0.0, 0.0, 10.965]], "sites_fractional": [["O", 0.0771, 0.6736, 0.922], ["Ho", 0.0873, 0.4683, 0.8846], ["O", 0.2365, 0.0505, 0.927], ["O", 0.2899, 0.1038, 0.6774], ["Ta", 0.1953, 0.9198, 0.2599], ["O", 0.5366, 0.2686, 0.2433], ["O", 0.4796, 0.6472, 0.719], ["Ta", 0.4737, 0.4283, 0.2432], ["O", 0.0007, 0.0995, 0.8388], ["O", 0.9808, 0.8084, 0.7802], ["O", 0.8303, 0.4874, 0.3859], ["O", 0.6564, 0.0613, 0.0596], ["O", 0.117, 0.4747, 0.3396], ["O", 0.3978, 0.1866, 0.0512], ["Ho", 0.6566, 0.5554, 0.0448], ["Ta", 0.0763, 0.0702, 0.9878], ["O", 0.1296, 0.254, 0.044], ["O", 0.244, 0.4857, 0.0204], ["Ta", 0.1476, 0.7226, 0.7536], ["O", 0.9732, 0.7053, 0.1388], ["O", 0.6267, 0.6622, 0.4687], ["O", 0.044, 0.9064, 0.0055], ["Ta", 0.6753, 0.4975, 0.437], ["Ta", 0.2861, 0.3193, 0.0626], ["Ta", 0.0803, 0.8011, 0.4903], ["O", 0.4829, 0.4123, 0.0514], ["O", 0.9014, 0.2941, 0.6245], ["O", 0.7517, 0.7294, 0.7059], ["O", 0.2976, 0.8013, 0.818], ["O", 0.3368, 0.0059, 0.2933], ["O", 0.949, 0.3181, 0.8964], ["O", 0.9309, 0.5222, 0.7538], ["Ta", 0.4798, 0.3077, 0.5446], ["Ho", 0.6007, 0.2422, 0.9761], ["O", 0.8003, 0.8938, 0.8765], ["Ta", 0.8755, 0.2132, 0.7666], ["O", 0.1995, 0.8292, 0.6194], ["O", 0.2213, 0.5681, 0.7657], ["Ta", 0.4349, 0.7427, 0.1324], ["O", 0.6505, 0.322, 0.491], ["O", 0.1574, 0.7525, 0.3337], ["O", 0.0673, 0.6569, 0.596], ["O", 0.7281, 0.8314, 0.3157], ["O", 0.297, 0.3502, 0.2357], ["Ta", 0.9292, 0.7781, 0.9606], ["O", 0.5697, 0.8655, 0.8513], ["O", 0.4833, 0.9115, 0.0767], ["O", 0.8316, 0.1009, 0.3551], ["Ta", 0.5943, 0.83, 0.4271], ["Ta", 0.6564, 0.896, 0.0068], ["Ta", 0.3377, 0.1514, 0.829], ["O", 0.7246, 0.2517, 0.8233], ["O", 0.0895, 0.1923, 0.3786], ["O", 0.9901, 0.9316, 0.2851], ["O", 0.5654, 0.0078, 0.3896], ["Ho", 0.1536, 0.597, 0.1834], ["Ta", 0.9679, 0.1312, 0.2671], ["O", 0.6339, 0.5, 0.8532], ["Ho", 0.3546, 0.0295, 0.5057], ["O", 0.3769, 0.5868, 0.2107], ["Ta", 0.9165, 0.3308, 0.0746], ["Ho", 0.9601, 0.484, 0.5433], ["O", 0.9275, 0.1382, 0.0853], ["O", 0.4812, 0.7898, 0.3043], ["Ta", 0.8873, 0.7986, 0.2607], ["Ho", 0.7053, 0.11, 0.5096], ["O", 0.1716, 0.9524, 0.4347], ["Ho", 0.5002, 0.0724, 0.2046], ["Ta", 0.7656, 0.5707, 0.7639], ["Ta", 0.8308, 0.8874, 0.6882], ["O", 0.2946, 0.3178, 0.8691], ["O", 0.9528, 0.8945, 0.5639], ["O", 0.452, 0.3795, 0.6894], ["O", 0.7444, 0.5049, 0.6055], ["Ta", 0.4521, 0.805, 0.7419], ["O", 0.1335, 0.3762, 0.5582], ["O", 0.5179, 0.1454, 0.5784], ["Ta", 0.1836, 0.3319, 0.4076], ["O", 0.4516, 0.653, 0.987], ["O", 0.9366, 0.7129, 0.3999], ["O", 0.2667, 0.8053, 0.1403], ["O", 0.8179, 0.8583, 0.0905], ["Ho", 0.4081, 0.5071, 0.8485], ["O", 0.7526, 0.3687, 0.0608], ["O", 0.1289, 0.0577, 0.1729], ["O", 0.4638, 0.8661, 0.5779], ["O", 0.6247, 0.7455, 0.0997], ["O", 0.335, 0.2477, 0.459], ["O", 0.0039, 0.4746, 0.0751], ["O", 0.7083, 0.9043, 0.5591], ["O", 0.81, 0.0636, 0.6877], ["O", 0.4737, 0.4488, 0.4211], ["O", 0.8127, 0.6436, 0.9363], ["O", 0.6263, 0.514, 0.2506], ["O", 0.9331, 0.2992, 0.245], ["O", 0.5004, 0.1306, 0.8389]]}, "structure_after_r2scan": {"lattice_angstrom": [[10.911, 0.21, -0.056], [0.21, 11.077, -0.088], [-0.056, -0.088, 10.825]], "sites_fractional": [["O", 0.0716, 0.6667, 0.9322], ["Ho", 0.0779, 0.4703, 0.8836], ["O", 0.2433, 0.0401, 0.9415], ["O", 0.3429, 0.0221, 0.7097], ["Ta", 0.1947, 0.9208, 0.2697], ["O", 0.5446, 0.2675, 0.2263], ["O", 0.4496, 0.6654, 0.7198], ["Ta", 0.4718, 0.4291, 0.2307], ["O", 0.0065, 0.1034, 0.8359], ["O", 0.9744, 0.804, 0.7858], ["O", 0.8331, 0.4874, 0.3807], ["O", 0.6518, 0.0537, 0.071], ["O", 0.1234, 0.4755, 0.3302], ["O", 0.4037, 0.1766, 0.0444], ["Ho", 0.6539, 0.5622, 0.0383], ["Ta", 0.0808, 0.0668, 0.9876], ["O", 0.1302, 0.2515, 0.0431], ["O", 0.2476, 0.4756, 0.0047], ["Ta", 0.1427, 0.7146, 0.7646], ["O", 0.9738, 0.7107, 0.1412], ["O", 0.6266, 0.6611, 0.4603], ["O", 0.0345, 0.9094, 1.0], ["Ta", 0.6771, 0.4942, 0.4296], ["Ta", 0.2858, 0.3129, 0.0487], ["Ta", 0.0901, 0.796, 0.4964], ["O", 0.4847, 0.4088, 0.0411], ["O", 0.9009, 0.3022, 0.6292], ["O", 0.7514, 0.7348, 0.6983], ["O", 0.2723, 0.7991, 0.8428], ["O", 0.3323, 0.0128, 0.2943], ["O", 0.9504, 0.3229, 0.8969], ["O", 0.9297, 0.5275, 0.7503], ["Ta", 0.4833, 0.3167, 0.5418], ["Ho", 0.6125, 0.2421, 0.9981], ["O", 0.7844, 0.8953, 0.8734], ["Ta", 0.8755, 0.2167, 0.7674], ["O", 0.2229, 0.7991, 0.6243], ["O", 0.2154, 0.5589, 0.7694], ["Ta", 0.4307, 0.7485, 0.1314], ["O", 0.654, 0.3212, 0.4856], ["O", 0.1611, 0.7514, 0.3351], ["O", 0.0643, 0.6568, 0.5987], ["O", 0.7269, 0.8377, 0.318], ["O", 0.3028, 0.3452, 0.2245], ["Ta", 0.9232, 0.7795, 0.9669], ["O", 0.5361, 0.8708, 0.8457], ["O", 0.4701, 0.9149, 0.0752], ["O", 0.8273, 0.1076, 0.352], ["Ta", 0.5915, 0.8265, 0.431], ["Ta", 0.6425, 0.8974, 0.9988], ["Ta", 0.3681, 0.1228, 0.8507], ["O", 0.7283, 0.2575, 0.8359], ["O", 0.0947, 0.1896, 0.3771], ["O", 0.9936, 0.9366, 0.2952], ["O", 0.5569, 0.0112, 0.3941], ["Ho", 0.1553, 0.599, 0.1789], ["Ta", 0.9658, 0.1348, 0.2663], ["O", 0.6289, 0.5162, 0.8445], ["Ho", 0.3709, 0.0367, 0.5036], ["O", 0.3708, 0.5858, 0.205], ["Ta", 0.9213, 0.3367, 0.0774], ["Ho", 0.9577, 0.4887, 0.5451], ["O", 0.9263, 0.1461, 0.0836], ["O", 0.4806, 0.7892, 0.2998], ["Ta", 0.8881, 0.8086, 0.2651], ["Ho", 0.7025, 0.1074, 0.5071], ["O", 0.185, 0.9445, 0.4495], ["Ho", 0.4973, 0.072, 0.2069], ["Ta", 0.7622, 0.5803, 0.7596], ["Ta", 0.8305, 0.8915, 0.6881], ["O", 0.305, 0.2858, 0.8564], ["O", 0.9624, 0.8951, 0.5716], ["O", 0.4553, 0.3964, 0.6837], ["O", 0.7419, 0.509, 0.5997], ["Ta", 0.4106, 0.8236, 0.7324], ["O", 0.128, 0.3768, 0.5522], ["O", 0.5188, 0.156, 0.5856], ["Ta", 0.1823, 0.3316, 0.4011], ["O", 0.4555, 0.6471, 0.9924], ["O", 0.9415, 0.7184, 0.4005], ["O", 0.2612, 0.8084, 0.1414], ["O", 0.8126, 0.8606, 0.0918], ["Ho", 0.4083, 0.5154, 0.8439], ["O", 0.7567, 0.3801, 0.0628], ["O", 0.1228, 0.0544, 0.1754], ["O", 0.4628, 0.8614, 0.5603], ["O", 0.6223, 0.7526, 0.0932], ["O", 0.3357, 0.2516, 0.4617], ["O", 0.0103, 0.4754, 0.0791], ["O", 0.7099, 0.9082, 0.5563], ["O", 0.8109, 0.068, 0.6847], ["O", 0.4734, 0.4467, 0.4119], ["O", 0.8082, 0.6476, 0.9344], ["O", 0.6221, 0.5146, 0.2436], ["O", 0.9368, 0.3039, 0.2494], ["O", 0.5328, 0.1266, 0.8539]]}, "run_times": ["r²SCAN and HSE06 on the channel's crystal in our DFT code (8 atoms): 44 s on 16 vCPUs (Intel Xeon).", "melt, quench and vibrations of the glass with PET-MAD, 6 runs (96 atoms): 1,197 to 1,975 s each on 4 vCPUs (AMD EPYC).", "r²SCAN relaxation of the glass in our DFT code, 6 runs (96 atoms): 202 to 640 s each on 16 vCPUs (AMD EPYC, Intel Xeon).", "levels of the glass in our DFT code, once with HSE06 and twice with dielectric-dependent PBE0, 6 runs (96 atoms): 179 to 404 s each on 16 vCPUs (AMD EPYC, Intel Xeon).", "melt and quench of the insulator on the channel with PET-MAD, 10 runs (232 atoms): 652 to 1,073 s each on 16 vCPUs (AMD EPYC, Intel Xeon).", "r²SCAN relaxation of the stack in our DFT code, 10 runs (232 atoms): 427 to 1,250 s each on 16 vCPUs (AMD EPYC, Intel Xeon)."]}